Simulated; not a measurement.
{"formula": "Li3PaGe2Se6", "space_group": "C2/m", "property": "orbital make-up of the electronic states", "method": {"name": "r²SCAN, with Löwdin's projections of the states", "program": "our DFT code", "known_error": "In our tests on 61 crystals, our DFT code and VASP agreed within 0.05 eV on a centre and 1 point on a share nine times in ten, but another choice of orbitals often changes a share by 10 to 60% of itself, and typically moves a centre by 0.1 eV, or by 0.3 for an early metal's d and 0.7 for a metal's p."}, "notes": ["Our DFT code projects the states on free atoms' orbitals, made orthogonal by Löwdin's method, and our own script averages over energy, so counts and shares are approximate.", "A shell's centre is the mean energy of the middle 80% of its filled states, over all its element's atoms, and its marks are the means around their 10% and 90% points. Its count includes its share of the bonds, so a formally empty shell has one too.", "Energies are from the valence-band top, and states are counted down to −12 eV, or −17 for Pa 6d, Ge 4s, Ge 4p and Se 4p. A shell may have gaps between its marks, so its centre is a mean and needn't be a level. Weight in a distant band can pull a mark far out, and the centre too.", "In reality the 5f states of Pa are much changed by spin–orbit coupling and by correlation, which are left out, so their figures are only a rough guide.", "The shares of the highest filled and the lowest empty state are means over any states that are degenerate with them. Those within 0.3 eV can differ, since a flatter band nearby can outweigh that state.", "The rest of the states lies in shells that aren't named, such as most elements' outer s, or in no orbital, as between the atoms. Most metals' empty p shells aren't projected on, so their neighbours' counts and shares take in part of that weight.", "The d shell of Pa is wide enough to take in part of the neighbours' states, so its weight in the filled states can be too high.", "These states are calculated without spin–orbit coupling, which would split Se 4p.", "The remaining notes are on the crystal's structure and ground state.", "Few compounds of Pa have been made, so a missing competing phase is likelier than usual.", "With spin–orbit coupling a gap in r²SCAN is usually too narrow, so it needn't be nearer the real one than the gap without."], "structure": {"cell": {"a": 6.994, "b": 12.116, "c": 6.754, "beta": 110.15}, "sites": [["Li", "2a", 0, 0, 0], ["Li", "4g", 0, 0.3281, 0], ["Pa", "2d", 0, 0.5, 0.5], ["Ge", "4h", 0, 0.1651, 0.5], ["Se", "4i", 0.2524, 0, 0.7444], ["Se", "8j", 0.2467, 0.3362, 0.7472]], "relaxed_in": "r²SCAN", "starting_structure": "a calculated one from the Alexandria database"}, "values": {"filled_shells": {"Pa 6d": {"electrons_per_atom": 2.8, "centre_eV": null, "lower_mark_eV": null, "upper_mark_eV": -1.0}, "Pa 5f": {"electrons_per_atom": 1.6, "centre_eV": -1.54, "lower_mark_eV": -2.9, "upper_mark_eV": -0.4}, "Ge 4s": {"electrons_per_atom": 1.9, "centre_eV": -6.35, "lower_mark_eV": -9.9, "upper_mark_eV": -0.5}, "Ge 4p": {"electrons_per_atom": 1.8, "centre_eV": null, "lower_mark_eV": null, "upper_mark_eV": -2.1}, "Se 4p": {"electrons_per_atom": 4.6, "centre_eV": -2.45, "lower_mark_eV": -4.5, "upper_mark_eV": -1.0}}, "shares_within_0.3_eV_of_the_valence_band_top_percent": {"Se 4p": 56, "Ge 4s": 22, "Pa 5f": 15, "Pa 6d": 3, "Ge 4p": 1, "the rest": 3}, "shares_within_0.3_eV_of_the_conduction_band_bottom_percent": {"Pa 5f": 92, "Ge 4p": 3, "Se 4p": 3, "the rest": 1}, "shares_of_the_highest_filled_state_percent": {"Se 4p": 52, "Pa 5f": 24, "Ge 4s": 22, "the rest": 2}, "shares_of_the_lowest_empty_state_percent": {"Pa 5f": 94, "Ge 4p": 4, "the rest": 1}}, "ground_state": {"method": "r²SCAN", "program": "our DFT code", "energy_above_hull_meV_per_atom": 32, "magnetic_order": "none"}, "notes_on_the_results": {"notes": ["Part of Pa 6d lies far down, among the s bands, which pull its lower mark down to −12.8 eV, and can pull its centre too, which comes out at −4.43 eV, so neither is given as a value.", "Part of Ge 4p lies far down, among the s bands, which pull its lower mark down to −11.8 eV, and can pull its centre too, which comes out at −4.23 eV, so neither is given as a value.", "The remaining notes are on the crystal's structure and ground state.", "At its size, the gap in r²SCAN is typically 20 to 40% too narrow, by our tests, and can be under half the real one."]}, "run_times": {"this_property": ["Our DFT code, r²SCAN single point with density of states (12 atoms, 100 k-points, 900-point k-mesh for the density of states): 66 s on 16 vCPUs (Intel Xeon)."]}}